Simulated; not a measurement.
{"material": "amorphous SiO₂/largely crystalline HfO₂ with an oxide layer of 75% B and 25% Pm", "family": "dipole layers between amorphous silica and largely crystalline hafnia", "design": {"dopant": "B", "codopant": "Pm", "share": 25}, "added_cations_1e14_per_cm2": {"B": 5.44, "Pm": 1.81}, "method": "Learned potentials made this structure. NEP89 quenched the two films, and PET-MAD relaxed them, and then, with every mass set to 25 u, melted the middle of the stack at 5000 K, held it at 3200 K for 4.5 ps, cooled it to 1400 K in 9 ps and then to 100 K, and relaxed it. r²SCAN in our DFT code at 500 eV (PAW, Γ point, dipole correction) then relaxed it for up to 12 steps, towards 0.12 eV/Å. Atoms tagged 0 stayed where the potentials put them, and those tagged 2 moved as one body. The undoped stacks' and crystalline oxides' values were calculated beforehand in our DFT code, with the same PAW files. A threshold shift is the vacuum step of a blank, which is the same stack with a layer of HfO₂, less this stack's. The learned potential is poor for open 4f shells, so it melted La in place of Pm, and only the DFT relaxation tells the two apart. There Pm is trivalent, with its 4f electrons held in the core, so their levels are left out of the gap.", "check_against_measurements": "This method missed its check: for six elements, differences between mean shifts were 0.32 V off, where 0.25 was allowed and predicting no change gives 0.44. That supports a large change's direction, and not its size. The other quantities are unchecked. No measured shift was compared for B. No measured shift was compared for Pm.", "limits": "There is no silicon channel, gate metal or fixed charge, and the layer was put at the interface by hand. The potentials have no explicit long-range electrostatics. PET-MAD's energies favour large dipoles more than r²SCAN's do, so it probably exaggerates differences between layers. The slab's free faces can set its gap. The melt's height is fixed by an assumed volume for each oxide, which the added thickness mostly repeats.", "note": "This is one small glass. Its step scatters from glass to glass by 0.6 to 1.2 V, depending on the layer, so only the mean of many is a prediction. A state's shares are as our DFT code divides it among the atoms, and another division would give other shares.", "caution": "Some of these results are doubtful; see the notes after them.", "zero_of_the_shifts": "The blank only adds HfO₂ to HfO₂, which should shift nothing, yet its vacuum step lies 0.26 ± 0.05 V from that of the stack with no layer, for an unknown cause. So the zero of these shifts is unsure by about that much, and those from the blank were mostly more negative than the measured ones.", "threshold_shift_of_all_cells_V": {"mean": -0.311, "standard_error": 0.077, "cells": 128, "mean_from_the_stack_with_no_layer": -0.047}, "r2SCAN": {"vacuum_step_hafnia_less_silica_eV": -0.062, "slab_gap_eV": 4.207, "highest_filled_state_shares": {"O": 0.95, "Si": 0.0, "Hf": 0.05, "B": 0.0, "Pm": 0.0}, "lowest_empty_state_shares": {"O": 0.71, "Si": 0.26, "Hf": 0.01, "B": 0.01, "Pm": 0.01}, "threshold_shift_V": -1.633, "largest_force_left_eV_per_angstrom": 0.093, "dopants": {"B": {"effective_coordination_number": 2.76, "oxygen_bond_angstrom": 1.352, "share_of_its_oxygens_on_Si": 0.0, "share_of_its_oxygens_on_Hf": 0.71}, "Pm": {"effective_coordination_number": 5.25, "oxygen_bond_angstrom": 2.372, "share_of_its_oxygens_on_Si": 0.08, "share_of_its_oxygens_on_Hf": 0.67}}, "Si_O_Si_bridges": 48, "oxygens_on_one_Si": 0, "O_O_bonds": 0}, "structure_from_the_learned_potentials": {"cell_angstrom": [10.5, 10.5, 29.0], "elements": "O O O O O Si Si O O O O O O O Si O O Si O O O Si Si Si Si O O Si O O O Si O Si O O O O O O O Si O O O Si O Si O O Si Si O O Si O Si O O Si Si O O O Si O Si O O Si O Si O O O O Hf Hf O Hf Hf O O O O O O O O Hf O O Hf Hf O Hf O Hf Hf O O O Hf O Hf Hf O Hf O Hf O O O O Hf O Hf Hf O Hf O Hf O Hf O O O O O O O O O O O O O O O Hf Hf Hf O O O B O O O O O O B O B B O O Pm O O B Pm B", "tags": "00010000110000011110000101110100111110010010011010111110110100111001111021121221221111122221212221111121122211212212122211121112221211222121211211111111111111111111", "positions_angstrom": [[8.595, 2.858, 5.286], [7.49, 2.323, 7.597], [4.572, 2.184, 7.881], [4.374, 6.351, 12.156], [8.938, 7.068, 8.538], [7.246, 3.088, 6.188], [4.482, 1.883, 6.292], [7.182, 4.684, 6.47], [7.819, 3.012, 11.815], [4.917, 0.025, 9.422], [0.291, 10.341, 7.951], [3.583, 8.041, 5.834], [9.866, 8.601, 6.245], [5.073, 6.066, 6.399], [10.054, 2.414, 5.888], [9.981, 4.614, 11.644], [1.886, 5.538, 12.15], [4.881, 1.64, 9.347], [3.752, 2.128, 10.401], [5.875, 2.416, 5.608], [7.478, 7.368, 6.436], [3.532, 6.531, 6.438], [8.811, 2.454, 8.519], [4.52, 7.949, 11.899], [6.568, 6.095, 6.973], [8.789, 3.74, 9.457], [2.485, 10.005, 10.463], [3.913, 2.166, 12.021], [2.935, 6.519, 7.959], [3.407, 4.965, 10.064], [10.207, 0.818, 5.551], [3.209, 9.513, 6.422], [3.712, 3.722, 12.427], [10.166, 8.795, 11.751], [0.85, 9.645, 12.492], [2.88, 1.023, 12.599], [9.012, 1.151, 9.447], [2.65, 5.409, 5.625], [6.499, 6.269, 8.594], [6.301, 2.132, 9.954], [4.184, 0.282, 6.047], [2.167, 3.931, 6.166], [0.972, 5.694, 9.676], [8.343, 9.506, 8.063], [10.048, 2.59, 7.499], [7.679, 6.792, 9.591], [5.467, 1.812, 12.437], [9.527, 10.202, 8.961], [7.816, 5.671, 10.771], [0.786, 3.398, 5.462], [3.383, 5.134, 11.693], [2.388, 10.037, 12.09], [9.95, 9.401, 10.278], [4.306, 8.168, 10.286], [0.564, 5.767, 11.26], [2.064, 4.099, 7.8], [3.695, 9.467, 9.516], [3.379, 8.858, 12.646], [1.741, 9.798, 5.827], [8.56, 4.225, 10.968], [8.673, 8.107, 7.269], [3.147, 9.31, 8.024], [0.015, 7.236, 11.614], [0.27, 4.03, 14.974], [7.308, 9.094, 11.712], [3.262, 2.797, 5.761], [2.335, 5.307, 8.871], [7.377, 8.207, 10.345], [7.289, 0.227, 11.564], [6.784, 1.776, 11.461], [8.718, 8.85, 12.548], [0.245, 10.005, 6.361], [3.931, 2.75, 23.647], [5.038, 2.748, 20.059], [4.613, 0.19, 17.658], [1.489, 2.75, 23.708], [8.574, 1.2, 19.503], [2.639, 4.499, 23.282], [9.139, 7.999, 21.693], [0.794, 9.773, 18.254], [0.05, 6.248, 22.183], [9.18, 9.754, 23.643], [5.117, 6.228, 20.012], [2.051, 0.702, 18.795], [2.365, 4.437, 17.849], [4.766, 9.778, 20.035], [2.623, 6.148, 19.712], [9.179, 2.754, 23.646], [6.738, 2.751, 23.7], [2.638, 0.999, 23.281], [6.418, 1.002, 21.882], [7.811, 3.036, 19.458], [7.885, 4.501, 23.274], [3.784, 4.414, 19.508], [1.489, 9.748, 23.706], [0.052, 2.751, 22.177], [9.141, 1.007, 21.69], [1.119, 2.664, 18.473], [3.879, 1.169, 19.566], [7.82, 6.102, 19.505], [9.624, 6.122, 15.069], [3.742, 2.308, 17.639], [2.638, 7.998, 23.283], [8.42, 4.075, 15.347], [1.153, 6.208, 18.352], [5.3, 6.252, 22.173], [6.414, 4.502, 21.883], [7.885, 8.0, 23.275], [2.52, 3.344, 15.168], [6.469, 9.67, 17.905], [3.891, 1.002, 21.696], [7.239, 1.068, 17.888], [6.738, 6.252, 23.699], [3.931, 9.754, 23.653], [8.921, 7.986, 19.545], [3.89, 8.005, 21.696], [3.84, 7.91, 19.601], [7.888, 1.002, 23.273], [1.167, 1.0, 21.892], [0.054, 9.749, 22.176], [10.359, 6.336, 20.03], [9.063, 4.486, 19.64], [10.334, 2.789, 20.081], [5.301, 2.751, 22.174], [0.88, 2.01, 16.203], [9.489, 1.026, 15.039], [10.06, 1.11, 18.216], [1.165, 4.502, 21.896], [1.491, 6.249, 23.714], [3.934, 6.252, 23.65], [10.31, 9.558, 20.012], [6.739, 9.752, 23.701], [10.39, 4.505, 18.112], [7.732, 9.745, 19.604], [9.136, 4.507, 21.691], [3.887, 4.505, 21.693], [9.18, 6.25, 23.655], [7.13, 9.714, 16.013], [1.166, 7.995, 21.894], [6.301, 6.311, 18.178], [5.3, 9.752, 22.177], [4.184, 3.778, 16.186], [7.658, 7.952, 17.853], [6.416, 8.002, 21.884], [5.96, 8.529, 12.429], [2.759, 6.281, 15.843], [0.425, 10.085, 16.251], [7.141, 5.848, 16.366], [5.024, 4.73, 17.854], [2.197, 8.357, 18.59], [2.506, 2.857, 19.915], [10.208, 7.878, 17.911], [0.053, 0.852, 15.817], [6.115, 3.889, 15.42], [7.194, 4.679, 15.691], [1.213, 3.149, 15.392], [4.866, 1.704, 15.726], [5.105, 7.931, 18.012], [7.375, 1.586, 15.636], [3.832, 5.768, 15.434], [1.718, 6.78, 16.345], [4.401, 1.309, 16.92], [8.948, 8.153, 15.814], [9.633, 4.789, 15.147]]}, "structure_after_r2SCAN": {"cell_angstrom": [10.5, 10.5, 29.0], "elements": "O O O O O Si Si O O O O O O O Si O O Si O O O Si Si Si Si O O Si O O O Si O Si O O O O O O O Si O O O Si O Si O O Si Si O O Si O Si O O Si Si O O O Si O Si O O Si O Si O O O O Hf Hf O Hf Hf O O O O O O O O Hf O O Hf Hf O Hf O Hf Hf O O O Hf O Hf Hf O Hf O Hf O O O O Hf O Hf Hf O Hf O Hf O Hf O O O O O O O O O O O O O O O Hf Hf Hf O O O B O O O O O O B O B B O O Pm O O B Pm B", "tags": "00010000110000011110000101110100111110010010011010111110110100111001111021121221221111122221212221111121122211212212122211121112221211222121211211111111111111111111", "positions_angstrom": [[8.595, 2.858, 5.286], [7.49, 2.323, 7.597], [4.572, 2.184, 7.881], [4.419, 6.332, 12.119], [8.938, 7.068, 8.538], [7.246, 3.088, 6.188], [4.482, 1.883, 6.292], [7.182, 4.684, 6.47], [7.836, 3.039, 11.762], [4.917, 0.037, 9.415], [0.291, 10.341, 7.951], [3.583, 8.041, 5.834], [9.866, 8.601, 6.245], [5.073, 6.066, 6.399], [10.054, 2.414, 5.888], [10.024, 4.611, 11.554], [1.898, 5.636, 12.089], [4.875, 1.653, 9.356], [3.765, 2.137, 10.426], [5.875, 2.416, 5.608], [7.478, 7.368, 6.436], [3.532, 6.531, 6.438], [8.811, 2.454, 8.519], [4.524, 7.938, 11.889], [6.568, 6.095, 6.973], [8.777, 3.766, 9.414], [2.487, 9.992, 10.453], [3.899, 2.174, 12.051], [2.935, 6.519, 7.959], [3.402, 4.942, 10.054], [10.207, 0.818, 5.551], [3.209, 9.513, 6.422], [3.642, 3.733, 12.44], [10.143, 8.816, 11.763], [0.847, 9.649, 12.48], [2.903, 0.991, 12.58], [9.012, 1.154, 9.442], [2.65, 5.409, 5.625], [6.499, 6.269, 8.594], [6.286, 2.173, 9.95], [4.184, 0.282, 6.047], [2.167, 3.931, 6.166], [0.977, 5.751, 9.642], [8.343, 9.506, 8.063], [10.048, 2.59, 7.499], [7.679, 6.796, 9.587], [5.492, 1.886, 12.465], [9.527, 10.202, 8.961], [7.828, 5.687, 10.763], [0.786, 3.398, 5.462], [3.377, 5.151, 11.678], [2.388, 10.018, 12.082], [9.942, 9.413, 10.28], [4.329, 8.174, 10.275], [0.559, 5.812, 11.224], [2.064, 4.099, 7.8], [3.703, 9.47, 9.515], [3.368, 8.826, 12.624], [1.741, 9.798, 5.827], [8.581, 4.246, 10.934], [8.673, 8.107, 7.269], [3.147, 9.31, 8.024], [-0.048, 7.254, 11.595], [-0.668, 4.441, 14.424], [7.284, 9.126, 11.655], [3.262, 2.797, 5.761], [2.335, 5.307, 8.871], [7.363, 8.22, 10.31], [7.223, 0.24, 11.471], [6.8, 1.811, 11.445], [8.675, 8.92, 12.527], [0.245, 10.005, 6.361], [2.849, 3.137, 22.972], [3.966, 3.123, 19.385], [3.564, 0.521, 16.95], [0.407, 3.136, 23.033], [7.5, 1.6, 18.844], [1.557, 4.886, 22.607], [8.057, 8.386, 21.018], [-0.277, 10.163, 17.561], [-1.032, 6.635, 21.508], [8.098, 10.141, 22.968], [4.057, 6.623, 19.341], [0.994, 1.088, 18.07], [1.328, 4.789, 17.158], [3.694, 10.162, 19.362], [1.574, 6.529, 19.012], [8.097, 3.14, 22.971], [5.656, 3.138, 23.025], [1.556, 1.386, 22.606], [5.337, 1.388, 21.207], [6.745, 3.443, 18.776], [6.803, 4.888, 22.6], [2.727, 4.786, 18.832], [0.407, 10.134, 23.031], [-1.03, 3.138, 21.502], [8.059, 1.394, 21.015], [0.042, 3.04, 17.8], [2.813, 1.544, 18.883], [6.764, 6.488, 18.86], [8.63, 6.482, 14.449], [2.769, 2.668, 16.954], [1.556, 8.385, 22.608], [7.48, 4.428, 14.847], [0.104, 6.587, 17.677], [4.218, 6.638, 21.498], [5.332, 4.888, 21.208], [6.803, 8.387, 22.6], [1.545, 3.643, 14.504], [5.432, 10.057, 17.218], [2.809, 1.388, 21.021], [6.128, 1.482, 17.263], [5.656, 6.638, 23.024], [2.85, 10.14, 22.978], [7.866, 8.373, 18.889], [2.808, 8.392, 21.021], [2.775, 8.308, 18.918], [6.806, 1.388, 22.598], [0.085, 1.387, 21.217], [-1.028, 10.136, 21.502], [9.31, 6.727, 19.352], [8.004, 4.875, 18.969], [9.262, 3.172, 19.406], [4.219, 3.138, 21.499], [-0.132, 2.343, 15.542], [8.445, 1.514, 14.326], [8.972, 1.5, 17.538], [0.083, 4.888, 21.221], [0.409, 6.635, 23.039], [2.852, 6.638, 22.975], [9.261, 9.937, 19.323], [5.657, 10.139, 23.026], [9.338, 4.896, 17.438], [6.684, 10.134, 18.926], [8.054, 4.894, 21.016], [2.805, 4.892, 21.018], [8.098, 6.637, 22.98], [6.182, 10.133, 15.372], [0.085, 8.382, 21.219], [5.237, 6.698, 17.547], [4.218, 10.139, 21.502], [3.205, 4.123, 15.532], [6.59, 8.324, 17.214], [5.334, 8.389, 21.209], [5.971, 8.525, 12.417], [1.789, 6.648, 15.217], [-0.742, 10.456, 15.565], [6.168, 6.254, 15.738], [3.989, 5.109, 17.197], [1.125, 8.755, 17.929], [1.443, 3.225, 19.218], [9.145, 8.244, 17.218], [-1.031, 1.245, 15.125], [5.194, 4.225, 14.891], [6.253, 5.043, 15.144], [0.238, 3.494, 14.768], [3.926, 2.056, 15.054], [4.048, 8.309, 17.339], [6.389, 1.99, 15.084], [2.861, 6.12, 14.814], [0.749, 7.169, 15.692], [3.422, 1.66, 16.238], [7.867, 8.418, 15.276], [8.672, 5.163, 14.605]]}, "notes_on_the_results": {"known_limit": "Where our DFT code holds a lanthanide's 4f shell in the core, it uses pslibrary's PAW files with an added f projector. That projector was set by agreement with VASP, so a repeat in VASP isn't wholly independent. "}, "run_times": ["melt and quench of 2 cells with the learned potential PET-MAD, 64 runs (164 atoms): 3,337 to 7,454 s each on 4 vCPUs (AMD EPYC).", "r²SCAN relaxation in our DFT code, 128 runs (164 atoms): 127 to 736 s each on 16 vCPUs (AMD EPYC, Intel Xeon).", "HSE06 single point in our DFT code, 4 runs (164 atoms): 388 to 731 s each on 16 vCPUs (AMD EPYC, Intel Xeon)."]}